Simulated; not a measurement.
{"formula": "Co3Rh2Ir4", "space_group": "C2/m", "property": "Mössbauer parameters", "of": {"nucleus": "193Ir"}, "method": {"name": "r²SCAN", "program": "dft", "known_error": "These runs use the DFT code's usual PAW data, as the ground state did."}, "notes": ["The hyperfine field rests on the calculated magnetic order, leaves out its orbital and dipolar parts, which can be as large, and isn't given as a value. It has hardly been tested at this nucleus, and may be several times off.", "Spin–orbit coupling is left out, which can move the gradients at and beside Ir. In our tests it moved some heavy elements' by next to nothing, and Bi's in Bi₂Se₃ by over half.", "The gradients are those of the magnetic state, whose order, uneven filling of the orbitals or slight distortion can give a site a gradient or an asymmetry that the structure's symmetry forbids.", "The remaining notes are on the crystal's structure and ground state.", "r²SCAN puts the magnetic metals Cr, Fe and Co too low in energy beside many of their compounds, so one that has been made can seem unstable, most of all where that element is among its competing phases.", "r²SCAN can give a metal moments that are too large, or that the real one lacks, and can choose the wrong order."], "values": {"sites": {"Ir1": {"isomer_shift_mm_per_s": 0.62, "quadrupole_splitting_mm_per_s": 0.48, "Vzz_1e21_V_per_m2": 2.96, "asymmetry": 0.62, "Vzz_axis": "at 44° to its shortest bond (to Co)", "contact_hyperfine_field_T": null}, "Ir2": {"isomer_shift_mm_per_s": 0.56, "quadrupole_splitting_mm_per_s": 0.84, "Vzz_1e21_V_per_m2": 5.41, "asymmetry": 0.28, "Vzz_axis": "at 69° to its shortest bond (to Co)", "contact_hyperfine_field_T": null}}, "mean_isomer_shift_mm_per_s": 0.59}, "structure": {"cell": {"a": 8.794, "b": 2.678, "c": 10.903, "beta": 112.82}, "sites": [["Co", "2a", 0, 0, 0], ["Co", "4i", 0.1198, 0, 0.4484], ["Rh", "4i", 0.4374, 0, 0.7741], ["Ir", "4i", 0.2222, 0, 0.8894], ["Ir", "4i", 0.3445, 0, 0.3427]], "relaxed_in": "r²SCAN", "starting_structure": "a calculated one from the Alexandria database"}, "ground_state": {"method": "r²SCAN", "program": "dft", "energy_above_hull_meV_per_atom": 42, "magnetic_order": "ferromagnetic"}, "notes_on_the_results": {"notes": ["The parameters are for atoms at rest. Velocities are for the γ ray of 73 keV. The splitting has the sign of eQVzz, for the ground level's tabulated quadrupole moment Q of +751 mb (Stone, IAEA, INDC(NDS)-0833, 2021). A site's number counts its element's sites in the structure's order.", "At Ir1 the calculation gives a contact hyperfine field of −27.0 T, counted as positive along the crystal's net spin moment.", "At Ir2 the calculation gives a contact hyperfine field of −53.5 T, counted as positive along the crystal's net spin moment.", "By Löwdin's projections in the DFT code, Ir1's d orbitals hold 7.89 electrons, and dxy + dx²−y² − (dxz + dyz)/2 − dz² is −0.11, with z along the axis of Vzz; Ir2's d orbitals hold 7.96 electrons, and dxy + dx²−y² − (dxz + dyz)/2 − dz² is −0.02, with z along the axis of Vzz. These counts move charge from anions to cations, so they compare only between sites with like neighbours, and to about 0.03 electron. A positive imbalance makes Vzz more positive, but uneven p orbitals, which aren't counted, often outweigh it.", "The isomer shift is against Ir metal, from the density at the nucleus by a straight line that is fitted to the measured shifts of 7 sites. So few sites make the known error itself unsure, and five of them are complex ions, which we calculated in salts of our own choice."]}, "run_times": {"this_property": ["r²SCAN single point with electric field gradients (9 atoms, 3,456 k-points, spin-polarised): 6.1 min on 16 vCPUs (Intel Xeon).", "r²SCAN single point with electric field gradients on a coarser k-mesh as a check (9 atoms, 1,728 k-points, spin-polarised): 4.0 min on 16 vCPUs (Intel Xeon).", "r²SCAN single point (9 atoms, 960 k-points, spin-polarised): 87 s on 16 vCPUs (AMD EPYC).", "Together these used 3.1 vCPU-hours."]}}